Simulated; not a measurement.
{"material": "amorphous Si₀.₉Ti₀.₁O₁.₇₁N₀.₁₉ on 4H-SiC", "family": "amorphous insulators on GaN and silicon carbide", "design": {"channel": "4H-SiC", "host": "Si", "guest": "Ti", "share": 0.1, "nitrogen": 0.1}, "what": "one periodic stack of amorphous Si₀.₉Ti₀.₁O₁.₇₁N₀.₁₉ and 4H-SiC(0001), with two interfaces", "formula": "Ti4C120H24N8O76Si154", "method": "Quenched from the melt with the learned potential PET-MAD, and partly relaxed in r²SCAN with the channel's inner planes held. The barriers use this stack's line-up, HSE06 edges for the channel, and dielectric-dependent PBE0 edges for the vibrating glass. The channel is two mirrored halves, whose backs are capped with hydrogen and face each other across a gap.", "check_against_measurements": {"summary": "Barriers for holes were compared with 18 photoemission values from three groups, mostly of simple oxides on GaN. A change of insulator within one group's values was 0.63 eV off, against 1.03 eV for predicting no change, but among the metal oxides alone it was hardly better than predicting no change. Barriers for electrons failed the same check (1.6 eV off, no better than no change), and oxynitrides, the interface's own dipole and the other properties are unchecked.", "properties": {"barrier for holes": {"bar": "missed, with an error in a change of 0.63 eV, where 0.5 was allowed and predicting no change gives 1.03", "least_change_taken_as_resolved": "0.65 eV"}}, "failed": {"barrier for electrons": "an error in a change of 1.63 eV, against a bar of 0.50 and 1.60 for predicting no change"}}, "caveats": ["The hybrid's gaps of these glasses can miss those of real films by about 2 eV either way. Silica's is 9.9 eV against a measured 8.9 (Afanas'ev and Stesmans, 2000), and MgO's barriers on GaN are 2.3 eV for holes and 0.1 for electrons, against a measured 1.2 and 2.8 (Supardan and colleagues, 2019)."], "caution": "Some of these results are doubtful; see the notes after them.", "against_photoemission": "This very pair wasn't compared. In the check's SiO₂ on 4H-SiC, the insulator's conduction edge over the channel's valence edge is 0.13 eV above one group's measured value, and the barrier for holes is 0.88 eV above one group's measured value. Nitrogen moves the valence edge, and this design may miss by another amount.", "quench_ps": 13.8, "barriers_ev": {"electrons": 2.533, "holes": 1.741}, "r2scan_gap_at_one_k_point_ev": 1.137, "largest_force_left_ev_angstrom": 0.086, "structure_from_learned_potential": {"lattice_angstrom": [[9.228, 5.328, 0.0], [-9.228, 5.328, 0.0], [0.0, 0.0, 47.056]], "sites_fractional": [["Si", 0.9999, 0.5014, 0.5803], ["Si", 0.1649, 0.8312, 0.5806], ["Si", 0.0003, 0.9996, 0.581], ["Si", 0.1651, 0.3364, 0.5806], ["Si", 0.3344, 0.6734, 0.5837], ["Si", 0.3292, 0.1613, 0.5809], ["Si", 0.4883, 0.4961, 0.5824], ["Si", 0.664, 0.8321, 0.5827], ["Si", 0.4984, 0.9991, 0.582], ["Si", 0.6695, 0.3346, 0.5829], ["Si", 0.8279, 0.6632, 0.5818], ["Si", 0.8337, 0.1713, 0.5828], ["C", 0.1666, 0.6671, 0.5688], ["C", 0.3323, 0.9977, 0.5678], ["C", 0.1659, 0.1683, 0.5681], ["C", 0.3311, 0.504, 0.5688], ["C", 0.5017, 0.8356, 0.5688], ["C", 0.4985, 0.3329, 0.5712], ["C", 0.6596, 0.6625, 0.5697], ["C", 0.832, 0.0011, 0.5707], ["C", 0.6648, 0.1666, 0.5694], ["C", 0.8313, 0.5003, 0.5682], ["C", 0.9959, 0.8299, 0.5686], ["C", 0.9985, 0.3333, 0.5679], ["Si", 0.167, 0.6669, 0.5286], ["Si", 0.3333, 0.9994, 0.5282], ["Si", 0.1664, 0.1669, 0.5283], ["Si", 0.3335, 0.5014, 0.5287], ["Si", 0.5004, 0.8337, 0.5289], ["Si", 0.5002, 0.3336, 0.5292], ["Si", 0.6647, 0.6655, 0.5289], ["Si", 0.8328, 0.0005, 0.5293], ["Si", 0.6663, 0.1666, 0.529], ["Si", 0.8329, 0.5001, 0.5285], ["Si", 0.9991, 0.8323, 0.5285], ["Si", 0.9996, 0.333, 0.5283], ["C", 0.1667, 0.5, 0.5156], ["C", 0.3333, 0.8333, 0.5156], ["C", 0.1667, 1.0, 0.5156], ["C", 0.3333, 0.3333, 0.5156], ["C", 0.5, 0.6667, 0.5156], ["C", 0.5, 0.1667, 0.5156], ["C", 0.6667, 0.5, 0.5156], ["C", 0.8333, 0.8333, 0.5156], ["C", 0.6667, 1.0, 0.5156], ["C", 0.8333, 0.3333, 0.5156], ["C", 0.0, 0.6667, 0.5156], ["C", 0.0, 0.1667, 0.5156], ["Si", 0.1667, 0.5, 0.4754], ["Si", 0.3333, 0.8333, 0.4754], ["Si", 0.1667, 1.0, 0.4754], ["Si", 0.3333, 0.3333, 0.4754], ["Si", 0.5, 0.6667, 0.4754], ["Si", 0.5, 0.1667, 0.4754], ["Si", 0.6667, 0.5, 0.4754], ["Si", 0.8333, 0.8333, 0.4754], ["Si", 0.6667, 1.0, 0.4754], ["Si", 0.8333, 0.3333, 0.4754], ["Si", 0.0, 0.6667, 0.4754], ["Si", 0.0, 0.1667, 0.4754], ["C", 0.1667, 0.6667, 0.462], ["C", 0.3333, 0.0, 0.462], ["C", 0.1667, 0.1667, 0.462], ["C", 0.3333, 0.5, 0.462], ["C", 0.5, 0.8333, 0.462], ["C", 0.5, 0.3333, 0.462], ["C", 0.6667, 0.6667, 0.462], ["C", 0.8333, 0.0, 0.462], ["C", 0.6667, 0.1667, 0.462], ["C", 0.8333, 0.5, 0.462], ["C", 0.0, 0.8333, 0.462], ["C", 0.0, 0.3333, 0.462], ["Si", 0.1667, 0.6667, 0.4218], ["Si", 0.3333, 0.0, 0.4218], ["Si", 0.1667, 0.1667, 0.4218], ["Si", 0.3333, 0.5, 0.4218], ["Si", 0.5, 0.8333, 0.4218], ["Si", 0.5, 0.3333, 0.4218], ["Si", 0.6667, 0.6667, 0.4218], ["Si", 0.8333, 0.0, 0.4218], ["Si", 0.6667, 0.1667, 0.4218], ["Si", 0.8333, 0.5, 0.4218], ["Si", 0.0, 0.8333, 0.4218], ["Si", 0.0, 0.3333, 0.4218], ["C", 1.0, 0.5, 0.4086], ["C", 0.1667, 0.8333, 0.4086], ["C", 0.0, 0.0, 0.4086], ["C", 0.1667, 0.3333, 0.4086], ["C", 0.3333, 0.6667, 0.4086], ["C", 0.3333, 0.1667, 0.4086], ["C", 0.5, 0.5, 0.4086], ["C", 0.6667, 0.8333, 0.4086], ["C", 0.5, 1.0, 0.4086], ["C", 0.6667, 0.3333, 0.4086], ["C", 0.8333, 0.6667, 0.4086], ["C", 0.8333, 0.1667, 0.4086], ["Si", 1.0, 0.5, 0.3683], ["Si", 0.1667, 0.8333, 0.3683], ["Si", 0.0, 0.0, 0.3683], ["Si", 0.1667, 0.3333, 0.3683], ["Si", 0.3333, 0.6667, 0.3683], ["Si", 0.3333, 0.1667, 0.3683], ["Si", 0.5, 0.5, 0.3683], ["Si", 0.6667, 0.8333, 0.3683], ["Si", 0.5, 1.0, 0.3683], ["Si", 0.6667, 0.3333, 0.3683], ["Si", 0.8333, 0.6667, 0.3683], ["Si", 0.8333, 0.1667, 0.3683], ["C", 0.1667, 0.6667, 0.3549], ["C", 0.3333, 0.0, 0.3549], ["C", 0.1667, 0.1667, 0.3549], ["C", 0.3333, 0.5, 0.3549], ["C", 0.5, 0.8333, 0.3549], ["C", 0.5, 0.3333, 0.3549], ["C", 0.6667, 0.6667, 0.3549], ["C", 0.8333, 0.0, 0.3549], ["C", 0.6667, 0.1667, 0.3549], ["C", 0.8333, 0.5, 0.3549], ["C", 0.0, 0.8333, 0.3549], ["C", 0.0, 0.3333, 0.3549], ["H", 0.1667, 0.6667, 0.3322], ["H", 0.3333, 0.0, 0.3322], ["H", 0.1667, 0.1667, 0.3322], ["H", 0.3333, 0.5, 0.3322], ["H", 0.5, 0.8333, 0.3322], ["H", 0.5, 0.3333, 0.3322], ["H", 0.6667, 0.6667, 0.3322], ["H", 0.8333, 0.0, 0.3322], ["H", 0.6667, 0.1667, 0.3322], ["H", 0.8333, 0.5, 0.3322], ["H", 0.0, 0.8333, 0.3322], ["H", 0.0, 0.3333, 0.3322], ["Si", 0.0038, 0.502, 0.9997], ["Si", 0.1696, 0.8338, 0.9995], ["Si", 0.9982, 0.0024, 0.0011], ["Si", 0.1656, 0.336, 0.0017], ["Si", 0.3272, 0.6645, 0.9992], ["Si", 0.3366, 0.1729, 0.9993], ["Si", 0.5017, 0.5119, 0.9979], ["Si", 0.6682, 0.8435, 0.0006], ["Si", 0.5013, 0.0087, 0.9984], ["Si", 0.6686, 0.3399, 0.0005], ["Si", 0.8436, 0.6766, 0.9974], ["Si", 0.8343, 0.1727, 0.0031], ["C", 0.1665, 0.6686, 0.0141], ["C", 0.3341, 0.0039, 0.0123], ["C", 0.1679, 0.1687, 0.0125], ["C", 0.3349, 0.5027, 0.0138], ["C", 0.497, 0.8373, 0.0118], ["C", 0.5014, 0.3422, 0.0125], ["C", 0.6729, 0.6747, 0.0112], ["C", 0.8345, 0.0055, 0.0147], ["C", 0.6661, 0.1711, 0.014], ["C", 0.8368, 0.5064, 0.0117], ["C", 0.0043, 0.8384, 0.0133], ["C", 0.0004, 0.3374, 0.0149], ["Si", 0.1667, 0.6669, 0.0536], ["Si", 0.3334, 0.0003, 0.053], ["Si", 0.1674, 0.1668, 0.0534], ["Si", 0.3341, 0.5006, 0.0535], ["Si", 0.4988, 0.8341, 0.0528], ["Si", 0.5, 0.3354, 0.0531], ["Si", 0.668, 0.6677, 0.0526], ["Si", 0.8334, 0.0005, 0.0543], ["Si", 0.6659, 0.1671, 0.0539], ["Si", 0.8342, 0.5017, 0.0529], ["Si", 0.0007, 0.8337, 0.0534], ["Si", 0.0003, 0.3349, 0.0543], ["C", 0.1667, 0.5, 0.0668], ["C", 0.3333, 0.8333, 0.0668], ["C", 0.1667, 1.0, 0.0668], ["C", 0.3333, 0.3333, 0.0668], ["C", 0.5, 0.6667, 0.0668], ["C", 0.5, 0.1667, 0.0668], ["C", 0.6667, 0.5, 0.0668], ["C", 0.8333, 0.8333, 0.0668], ["C", 0.6667, 1.0, 0.0668], ["C", 0.8333, 0.3333, 0.0668], ["C", 0.0, 0.6667, 0.0668], ["C", 0.0, 0.1667, 0.0668], ["Si", 0.1667, 0.5, 0.107], ["Si", 0.3333, 0.8333, 0.107], ["Si", 0.1667, 1.0, 0.107], ["Si", 0.3333, 0.3333, 0.107], ["Si", 0.5, 0.6667, 0.107], ["Si", 0.5, 0.1667, 0.107], ["Si", 0.6667, 0.5, 0.107], ["Si", 0.8333, 0.8333, 0.107], ["Si", 0.6667, 1.0, 0.107], ["Si", 0.8333, 0.3333, 0.107], ["Si", 0.0, 0.6667, 0.107], ["Si", 0.0, 0.1667, 0.107], ["C", 0.1667, 0.6667, 0.1204], ["C", 0.3333, 0.0, 0.1204], ["C", 0.1667, 0.1667, 0.1204], ["C", 0.3333, 0.5, 0.1204], ["C", 0.5, 0.8333, 0.1204], ["C", 0.5, 0.3333, 0.1204], ["C", 0.6667, 0.6667, 0.1204], ["C", 0.8333, 0.0, 0.1204], ["C", 0.6667, 0.1667, 0.1204], ["C", 0.8333, 0.5, 0.1204], ["C", 0.0, 0.8333, 0.1204], ["C", 0.0, 0.3333, 0.1204], ["Si", 0.1667, 0.6667, 0.1605], ["Si", 0.3333, 0.0, 0.1605], ["Si", 0.1667, 0.1667, 0.1605], ["Si", 0.3333, 0.5, 0.1605], ["Si", 0.5, 0.8333, 0.1605], ["Si", 0.5, 0.3333, 0.1605], ["Si", 0.6667, 0.6667, 0.1605], ["Si", 0.8333, 0.0, 0.1605], ["Si", 0.6667, 0.1667, 0.1605], ["Si", 0.8333, 0.5, 0.1605], ["Si", 0.0, 0.8333, 0.1605], ["Si", 0.0, 0.3333, 0.1605], ["C", 1.0, 0.5, 0.1738], ["C", 0.1667, 0.8333, 0.1738], ["C", 0.0, 0.0, 0.1738], ["C", 0.1667, 0.3333, 0.1738], ["C", 0.3333, 0.6667, 0.1738], ["C", 0.3333, 0.1667, 0.1738], ["C", 0.5, 0.5, 0.1738], ["C", 0.6667, 0.8333, 0.1738], ["C", 0.5, 1.0, 0.1738], ["C", 0.6667, 0.3333, 0.1738], ["C", 0.8333, 0.6667, 0.1738], ["C", 0.8333, 0.1667, 0.1738], ["Si", 1.0, 0.5, 0.214], ["Si", 0.1667, 0.8333, 0.214], ["Si", 0.0, 0.0, 0.214], ["Si", 0.1667, 0.3333, 0.214], ["Si", 0.3333, 0.6667, 0.214], ["Si", 0.3333, 0.1667, 0.214], ["Si", 0.5, 0.5, 0.214], ["Si", 0.6667, 0.8333, 0.214], ["Si", 0.5, 1.0, 0.214], ["Si", 0.6667, 0.3333, 0.214], ["Si", 0.8333, 0.6667, 0.214], ["Si", 0.8333, 0.1667, 0.214], ["C", 0.1667, 0.6667, 0.2274], ["C", 0.3333, 0.0, 0.2274], ["C", 0.1667, 0.1667, 0.2274], ["C", 0.3333, 0.5, 0.2274], ["C", 0.5, 0.8333, 0.2274], ["C", 0.5, 0.3333, 0.2274], ["C", 0.6667, 0.6667, 0.2274], ["C", 0.8333, 0.0, 0.2274], ["C", 0.6667, 0.1667, 0.2274], ["C", 0.8333, 0.5, 0.2274], ["C", 0.0, 0.8333, 0.2274], ["C", 0.0, 0.3333, 0.2274], ["H", 0.1667, 0.6667, 0.2502], ["H", 0.3333, 0.0, 0.2502], ["H", 0.1667, 0.1667, 0.2502], ["H", 0.3333, 0.5, 0.2502], ["H", 0.5, 0.8333, 0.2502], ["H", 0.5, 0.3333, 0.2502], ["H", 0.6667, 0.6667, 0.2502], ["H", 0.8333, 0.0, 0.2502], ["H", 0.6667, 0.1667, 0.2502], ["H", 0.8333, 0.5, 0.2502], ["H", 0.0, 0.8333, 0.2502], ["H", 0.0, 0.3333, 0.2502], ["O", 0.6982, 0.341, 0.6176], ["O", 0.4475, 0.2638, 0.8133], ["O", 0.5572, 0.6778, 0.7232], ["Si", 0.2945, 0.4098, 0.6403], ["O", 0.2322, 0.215, 0.905], ["N", 0.2822, 0.4848, 0.9226], ["Ti", 0.6557, 0.658, 0.6355], ["Si", 0.5093, 0.1913, 0.9515], ["O", 0.7165, 0.8816, 0.6844], ["Si", 0.684, 0.7317, 0.7012], ["O", 0.7967, 0.1631, 0.6943], ["N", 0.8871, 0.699, 0.9604], ["Si", 0.8682, 0.1847, 0.9363], ["Si", 0.7811, 0.3458, 0.7476], ["N", 0.3036, 0.6331, 0.9637], ["O", 0.2715, 0.915, 0.7138], ["O", 0.6306, 0.858, 0.8215], ["Si", 0.9353, 0.863, 0.9432], ["Ti", 0.4088, 0.5597, 0.75], ["Si", 0.0614, 0.8597, 0.8509], ["N", 0.3278, 0.4217, 0.716], ["O", 0.7832, 0.8398, 0.7748], ["O", 0.8176, 0.1185, 0.8308], ["Si", 0.4193, 0.6089, 0.9431], ["O", 0.6555, 0.5336, 0.8082], ["Si", 0.5421, 0.0241, 0.7549], ["O", 0.988, 0.0739, 0.8786], ["N", 0.0651, 0.3976, 0.7076], ["O", 0.6623, 0.8149, 0.6179], ["O", 0.0202, 0.652, 0.9157], ["O", 0.9409, 0.5776, 0.8104], ["Si", 0.6806, 0.8736, 0.9326], ["O", 0.9191, 0.329, 0.758], ["Si", 0.8491, 0.3514, 0.6298], ["O", 0.4819, 0.4334, 0.8962], ["O", 0.8019, 0.6514, 0.6169], ["O", 0.7483, 0.043, 0.9204], ["O", 0.3028, 0.6728, 0.706], ["O", 0.8305, 0.1761, 0.9684], ["O", 0.9293, 0.7388, 0.8711], ["O", 0.3769, 0.9785, 0.7645], ["O", 0.4895, 0.9903, 0.6174], ["O", 0.164, 0.1308, 0.7065], ["O", 0.9985, 0.3216, 0.9232], ["O", 0.1174, 0.2444, 0.7516], ["Ti", 0.9682, 0.0888, 0.8403], ["Si", 0.8944, 0.3399, 0.6948], ["Si", 0.227, 0.4251, 0.8354], ["O", 0.2622, 0.2659, 0.6572], ["O", 0.799, 0.8317, 0.9233], ["O", 0.2836, 0.5129, 0.6637], ["Si", 0.5585, 0.2301, 0.8316], ["O", 0.5551, 0.2743, 0.864], ["Si", 0.2457, 0.5007, 0.6982], ["O", 0.361, 0.1807, 0.9643], ["O", 0.9854, 0.4905, 0.6147], ["O", 0.6299, 0.1957, 0.7476], ["O", 0.8896, 0.0217, 0.7257], ["O", 0.9938, 0.9343, 0.8299], ["O", 0.405, 0.8781, 0.669], ["O", 0.4643, 0.493, 0.6209], ["Si", 0.3733, 0.8477, 0.7044], ["Si", 0.844, 0.0416, 0.6939], ["O", 0.1765, 0.3538, 0.6151], ["O", 0.2152, 0.5193, 0.7575], ["Si", 0.1478, 0.4611, 0.9475], ["O", 0.9748, 0.992, 0.9663], ["O", 0.9773, 0.5272, 0.8648], ["O", 0.1625, 0.8104, 0.9645], ["O", 0.0939, 0.9195, 0.7526], ["Si", 0.1361, 0.1247, 0.6739], ["O", 0.8811, 0.3851, 0.6625], ["Si", 0.7741, 0.4828, 0.801], ["O", 0.7502, 0.4805, 0.8967], ["Ti", 0.9107, 0.8869, 0.7454], ["O", 0.9734, 0.0963, 0.6699], ["N", 0.3407, 0.6923, 0.619], ["O", 0.1141, 0.2568, 0.8267], ["O", 0.3091, 0.1329, 0.6152], ["N", 0.0165, 0.5068, 0.9626], ["O", 0.5401, 0.0691, 0.8295], ["Si", 0.4792, 0.4254, 0.8031], ["O", 0.1616, 0.5313, 0.8276], ["O", 0.5077, 0.0438, 0.9633], ["O", 0.8138, 0.4012, 0.7148], ["O", 0.7165, 0.3283, 0.8168], ["O", 0.0232, 0.9943, 0.6152], ["Si", 0.638, 0.8377, 0.7867], ["O", 0.6722, 0.8719, 0.9667], ["Si", 0.1646, 0.9904, 0.6278], ["Si", 0.2644, 0.9964, 0.7437], ["O", 0.3303, 0.1727, 0.7439], ["O", 0.3816, 0.4766, 0.8204], ["O", 0.143, 0.3308, 0.9675], ["O", 0.1794, 0.9925, 0.8706], ["O", 0.0681, 0.9418, 0.9209], ["O", 0.6523, 0.6289, 0.6723], ["O", 0.1422, 0.7771, 0.8376], ["Si", 0.2467, 0.2534, 0.731], ["O", 0.1529, 0.9907, 0.6613], ["O", 0.253, 0.4208, 0.8689], ["O", 0.5312, 0.2271, 0.918], ["O", 0.5035, 0.5424, 0.9629], ["N", 0.6405, 0.9998, 0.7803], ["Si", 0.0233, 0.6614, 0.9502], ["O", 0.443, 0.4316, 0.7698], ["O", 0.1699, 0.8485, 0.616], ["O", 0.4906, 0.7058, 0.7758], ["O", 0.7709, 0.465, 0.7668], ["O", 0.8301, 0.7538, 0.7169], ["O", 0.8413, 0.2026, 0.6173], ["Si", 0.0592, 0.5998, 0.8349], ["Si", 0.0779, 0.3731, 0.7455], ["Si", 0.1159, 0.0556, 0.8947], ["O", 0.5252, 0.7474, 0.9224], ["Si", 0.9153, 0.5977, 0.8877], ["O", 0.6538, 0.3274, 0.9657], ["Si", 0.6556, 0.0241, 0.8173], ["Si", 0.5801, 0.3563, 0.8941], ["O", 0.5171, 0.9325, 0.7245], ["Si", 0.3095, 0.3868, 0.8979], ["Si", 0.4006, 0.8427, 0.6362]]}, "structure_after_r2scan": {"lattice_angstrom": [[9.228, 5.328, 0.0], [-9.228, 5.328, 0.0], [0.0, 0.0, 47.056]], "sites_fractional": [["Si", 0.9999, 0.4991, 0.581], ["Si", 0.1646, 0.8289, 0.5807], ["Si", 0.0008, 0.9979, 0.5814], ["Si", 0.1656, 0.3339, 0.5811], ["Si", 0.3341, 0.6702, 0.5841], ["Si", 0.3293, 0.1587, 0.5812], ["Si", 0.4885, 0.4929, 0.5828], ["Si", 0.664, 0.8299, 0.5832], ["Si", 0.4983, 0.9962, 0.5824], ["Si", 0.6701, 0.3322, 0.5835], ["Si", 0.829, 0.6618, 0.582], ["Si", 0.8339, 0.1689, 0.583], ["C", 0.1662, 0.6646, 0.5689], ["C", 0.333, 0.9957, 0.5679], ["C", 0.1661, 0.1663, 0.5683], ["C", 0.3314, 0.5011, 0.569], ["C", 0.5017, 0.833, 0.5689], ["C", 0.499, 0.3304, 0.5714], ["C", 0.6601, 0.6607, 0.5699], ["C", 0.8324, 0.999, 0.5709], ["C", 0.6646, 0.1642, 0.5696], ["C", 0.8317, 0.4986, 0.5685], ["C", 0.996, 0.8286, 0.5685], ["C", 0.9994, 0.3316, 0.5682], ["Si", 0.1668, 0.6663, 0.5288], ["Si", 0.3336, 0.999, 0.5284], ["Si", 0.1664, 0.1666, 0.5286], ["Si", 0.3334, 0.501, 0.5289], ["Si", 0.5004, 0.8333, 0.5291], ["Si", 0.5002, 0.333, 0.5294], ["Si", 0.6646, 0.6651, 0.5291], ["Si", 0.8328, 0.0001, 0.5294], ["Si", 0.6662, 0.1661, 0.5292], ["Si", 0.833, 0.4999, 0.5287], ["Si", 0.999, 0.8319, 0.5286], ["Si", 0.9998, 0.3328, 0.5286], ["C", 0.1667, 0.5, 0.5156], ["C", 0.3333, 0.8333, 0.5156], ["C", 0.1667, 1.0, 0.5156], ["C", 0.3333, 0.3333, 0.5156], ["C", 0.5, 0.6667, 0.5156], ["C", 0.5, 0.1667, 0.5156], ["C", 0.6667, 0.5, 0.5156], ["C", 0.8333, 0.8333, 0.5156], ["C", 0.6667, 1.0, 0.5156], ["C", 0.8333, 0.3333, 0.5156], ["C", 0.0, 0.6667, 0.5156], ["C", 0.0, 0.1667, 0.5156], ["Si", 0.1667, 0.5, 0.4754], ["Si", 0.3333, 0.8333, 0.4754], ["Si", 0.1667, 1.0, 0.4754], ["Si", 0.3333, 0.3333, 0.4754], ["Si", 0.5, 0.6667, 0.4754], ["Si", 0.5, 0.1667, 0.4754], ["Si", 0.6667, 0.5, 0.4754], ["Si", 0.8333, 0.8333, 0.4754], ["Si", 0.6667, 1.0, 0.4754], ["Si", 0.8333, 0.3333, 0.4754], ["Si", 0.0, 0.6667, 0.4754], ["Si", 0.0, 0.1667, 0.4754], ["C", 0.1667, 0.6667, 0.462], ["C", 0.3333, 0.0, 0.462], ["C", 0.1667, 0.1667, 0.462], ["C", 0.3333, 0.5, 0.462], ["C", 0.5, 0.8333, 0.462], ["C", 0.5, 0.3333, 0.462], ["C", 0.6667, 0.6667, 0.462], ["C", 0.8333, 0.0, 0.462], ["C", 0.6667, 0.1667, 0.462], ["C", 0.8333, 0.5, 0.462], ["C", 0.0, 0.8333, 0.462], ["C", 0.0, 0.3333, 0.462], ["Si", 0.1667, 0.6667, 0.4218], ["Si", 0.3333, 0.0, 0.4218], ["Si", 0.1667, 0.1667, 0.4218], ["Si", 0.3333, 0.5, 0.4218], ["Si", 0.5, 0.8333, 0.4218], ["Si", 0.5, 0.3333, 0.4218], ["Si", 0.6667, 0.6667, 0.4218], ["Si", 0.8333, 0.0, 0.4218], ["Si", 0.6667, 0.1667, 0.4218], ["Si", 0.8333, 0.5, 0.4218], ["Si", 0.0, 0.8333, 0.4218], ["Si", 0.0, 0.3333, 0.4218], ["C", 1.0, 0.5, 0.4086], ["C", 0.1667, 0.8333, 0.4086], ["C", 0.0, 0.0, 0.4086], ["C", 0.1667, 0.3333, 0.4086], ["C", 0.3333, 0.6667, 0.4086], ["C", 0.3333, 0.1667, 0.4086], ["C", 0.5, 0.5, 0.4086], ["C", 0.6667, 0.8333, 0.4086], ["C", 0.5, 1.0, 0.4086], ["C", 0.6667, 0.3333, 0.4086], ["C", 0.8333, 0.6667, 0.4086], ["C", 0.8333, 0.1667, 0.4086], ["Si", 1.0, 0.5, 0.3683], ["Si", 0.1667, 0.8333, 0.3683], ["Si", 0.0, 0.0, 0.3683], ["Si", 0.1667, 0.3333, 0.3683], ["Si", 0.3333, 0.6667, 0.3683], ["Si", 0.3333, 0.1667, 0.3683], ["Si", 0.5, 0.5, 0.3683], ["Si", 0.6667, 0.8333, 0.3683], ["Si", 0.5, 1.0, 0.3683], ["Si", 0.6667, 0.3333, 0.3683], ["Si", 0.8333, 0.6667, 0.3683], ["Si", 0.8333, 0.1667, 0.3683], ["C", 0.1667, 0.6667, 0.3549], ["C", 0.3333, 0.0, 0.3549], ["C", 0.1667, 0.1667, 0.3549], ["C", 0.3333, 0.5, 0.3549], ["C", 0.5, 0.8333, 0.3549], ["C", 0.5, 0.3333, 0.3549], ["C", 0.6667, 0.6667, 0.3549], ["C", 0.8333, 0.0, 0.3549], ["C", 0.6667, 0.1667, 0.3549], ["C", 0.8333, 0.5, 0.3549], ["C", 0.0, 0.8333, 0.3549], ["C", 0.0, 0.3333, 0.3549], ["H", 0.1667, 0.6667, 0.3322], ["H", 0.3333, 0.0, 0.3322], ["H", 0.1667, 0.1667, 0.3322], ["H", 0.3333, 0.5, 0.3322], ["H", 0.5, 0.8333, 0.3322], ["H", 0.5, 0.3333, 0.3322], ["H", 0.6667, 0.6667, 0.3322], ["H", 0.8333, 0.0, 0.3322], ["H", 0.6667, 0.1667, 0.3322], ["H", 0.8333, 0.5, 0.3322], ["H", 0.0, 0.8333, 0.3322], ["H", 0.0, 0.3333, 0.3322], ["Si", 0.0034, 0.4987, 0.0], ["Si", 0.1685, 0.8308, 0.9997], ["Si", 0.9975, 0.9994, 0.0011], ["Si", 0.1646, 0.3326, 0.0019], ["Si", 0.3265, 0.6612, 0.9991], ["Si", 0.3361, 0.17, 0.9996], ["Si", 0.5008, 0.5085, 0.9984], ["Si", 0.6675, 0.8405, 0.0007], ["Si", 0.5007, 0.0056, 0.9989], ["Si", 0.6674, 0.3368, 0.0007], ["Si", 0.8423, 0.6732, 0.9978], ["Si", 0.8336, 0.1701, 0.0029], ["C", 0.1664, 0.6663, 0.0143], ["C", 0.3331, 0.001, 0.0126], ["C", 0.1673, 0.1659, 0.0126], ["C", 0.3339, 0.4999, 0.014], ["C", 0.4966, 0.8345, 0.0118], ["C", 0.5008, 0.3398, 0.0128], ["C", 0.6719, 0.6722, 0.0115], ["C", 0.8338, 0.0032, 0.0146], ["C", 0.666, 0.169, 0.0142], ["C", 0.8358, 0.5032, 0.012], ["C", 0.0037, 0.8361, 0.0135], ["C", 0.9997, 0.3344, 0.0151], ["Si", 0.1668, 0.6665, 0.0536], ["Si", 0.3329, 0.9996, 0.053], ["Si", 0.1672, 0.1662, 0.0533], ["Si", 0.3338, 0.5, 0.0535], ["Si", 0.4985, 0.8335, 0.0528], ["Si", 0.4997, 0.335, 0.0531], ["Si", 0.668, 0.6674, 0.0526], ["Si", 0.8333, 0.0003, 0.0541], ["Si", 0.666, 0.1667, 0.0538], ["Si", 0.834, 0.5011, 0.0529], ["Si", 0.0006, 0.8335, 0.0534], ["Si", 0.0, 0.3343, 0.0543], ["C", 0.1667, 0.5, 0.0668], ["C", 0.3333, 0.8333, 0.0668], ["C", 0.1667, 1.0, 0.0668], ["C", 0.3333, 0.3333, 0.0668], ["C", 0.5, 0.6667, 0.0668], ["C", 0.5, 0.1667, 0.0668], ["C", 0.6667, 0.5, 0.0668], ["C", 0.8333, 0.8333, 0.0668], ["C", 0.6667, 1.0, 0.0668], ["C", 0.8333, 0.3333, 0.0668], ["C", 0.0, 0.6667, 0.0668], ["C", 0.0, 0.1667, 0.0668], ["Si", 0.1667, 0.5, 0.107], ["Si", 0.3333, 0.8333, 0.107], ["Si", 0.1667, 1.0, 0.107], ["Si", 0.3333, 0.3333, 0.107], ["Si", 0.5, 0.6667, 0.107], ["Si", 0.5, 0.1667, 0.107], ["Si", 0.6667, 0.5, 0.107], ["Si", 0.8333, 0.8333, 0.107], ["Si", 0.6667, 1.0, 0.107], ["Si", 0.8333, 0.3333, 0.107], ["Si", 0.0, 0.6667, 0.107], ["Si", 0.0, 0.1667, 0.107], ["C", 0.1667, 0.6667, 0.1204], ["C", 0.3333, 0.0, 0.1204], ["C", 0.1667, 0.1667, 0.1204], ["C", 0.3333, 0.5, 0.1204], ["C", 0.5, 0.8333, 0.1204], ["C", 0.5, 0.3333, 0.1204], ["C", 0.6667, 0.6667, 0.1204], ["C", 0.8333, 0.0, 0.1204], ["C", 0.6667, 0.1667, 0.1204], ["C", 0.8333, 0.5, 0.1204], ["C", 0.0, 0.8333, 0.1204], ["C", 0.0, 0.3333, 0.1204], ["Si", 0.1667, 0.6667, 0.1605], ["Si", 0.3333, 0.0, 0.1605], ["Si", 0.1667, 0.1667, 0.1605], ["Si", 0.3333, 0.5, 0.1605], ["Si", 0.5, 0.8333, 0.1605], ["Si", 0.5, 0.3333, 0.1605], ["Si", 0.6667, 0.6667, 0.1605], ["Si", 0.8333, 0.0, 0.1605], ["Si", 0.6667, 0.1667, 0.1605], ["Si", 0.8333, 0.5, 0.1605], ["Si", 0.0, 0.8333, 0.1605], ["Si", 0.0, 0.3333, 0.1605], ["C", 1.0, 0.5, 0.1738], ["C", 0.1667, 0.8333, 0.1738], ["C", 0.0, 0.0, 0.1738], ["C", 0.1667, 0.3333, 0.1738], ["C", 0.3333, 0.6667, 0.1738], ["C", 0.3333, 0.1667, 0.1738], ["C", 0.5, 0.5, 0.1738], ["C", 0.6667, 0.8333, 0.1738], ["C", 0.5, 1.0, 0.1738], ["C", 0.6667, 0.3333, 0.1738], ["C", 0.8333, 0.6667, 0.1738], ["C", 0.8333, 0.1667, 0.1738], ["Si", 1.0, 0.5, 0.214], ["Si", 0.1667, 0.8333, 0.214], ["Si", 0.0, 0.0, 0.214], ["Si", 0.1667, 0.3333, 0.214], ["Si", 0.3333, 0.6667, 0.214], ["Si", 0.3333, 0.1667, 0.214], ["Si", 0.5, 0.5, 0.214], ["Si", 0.6667, 0.8333, 0.214], ["Si", 0.5, 1.0, 0.214], ["Si", 0.6667, 0.3333, 0.214], ["Si", 0.8333, 0.6667, 0.214], ["Si", 0.8333, 0.1667, 0.214], ["C", 0.1667, 0.6667, 0.2274], ["C", 0.3333, 0.0, 0.2274], ["C", 0.1667, 0.1667, 0.2274], ["C", 0.3333, 0.5, 0.2274], ["C", 0.5, 0.8333, 0.2274], ["C", 0.5, 0.3333, 0.2274], ["C", 0.6667, 0.6667, 0.2274], ["C", 0.8333, 0.0, 0.2274], ["C", 0.6667, 0.1667, 0.2274], ["C", 0.8333, 0.5, 0.2274], ["C", 0.0, 0.8333, 0.2274], ["C", 0.0, 0.3333, 0.2274], ["H", 0.1667, 0.6667, 0.2502], ["H", 0.3333, 0.0, 0.2502], ["H", 0.1667, 0.1667, 0.2502], ["H", 0.3333, 0.5, 0.2502], ["H", 0.5, 0.8333, 0.2502], ["H", 0.5, 0.3333, 0.2502], ["H", 0.6667, 0.6667, 0.2502], ["H", 0.8333, 0.0, 0.2502], ["H", 0.6667, 0.1667, 0.2502], ["H", 0.8333, 0.5, 0.2502], ["H", 0.0, 0.8333, 0.2502], ["H", 0.0, 0.3333, 0.2502], ["O", 0.6998, 0.3381, 0.6181], ["O", 0.4455, 0.2406, 0.8141], ["O", 0.5658, 0.6613, 0.7239], ["Si", 0.2987, 0.4022, 0.6404], ["O", 0.2311, 0.2012, 0.9055], ["N", 0.2828, 0.4723, 0.9231], ["Ti", 0.659, 0.6548, 0.6355], ["Si", 0.5078, 0.185, 0.9518], ["O", 0.721, 0.8696, 0.6853], ["Si", 0.6915, 0.7193, 0.7016], ["O", 0.801, 0.1518, 0.6954], ["N", 0.8865, 0.6934, 0.961], ["Si", 0.8652, 0.1801, 0.9361], ["Si", 0.7894, 0.3312, 0.7483], ["N", 0.3026, 0.6248, 0.9637], ["O", 0.2811, 0.9017, 0.7141], ["O", 0.6422, 0.8418, 0.8223], ["Si", 0.9344, 0.856, 0.9434], ["Ti", 0.4165, 0.5423, 0.751], ["Si", 0.0621, 0.8434, 0.8512], ["N", 0.333, 0.4073, 0.7164], ["O", 0.7943, 0.8263, 0.7753], ["O", 0.8174, 0.1033, 0.8321], ["Si", 0.4184, 0.6005, 0.9431], ["O", 0.6537, 0.5099, 0.8092], ["Si", 0.5494, 0.0084, 0.7555], ["O", 0.9876, 0.0584, 0.8786], ["N", 0.0722, 0.386, 0.708], ["O", 0.6617, 0.8115, 0.6185], ["O", 0.0172, 0.6423, 0.9161], ["O", 0.9384, 0.5575, 0.8124], ["Si", 0.679, 0.8665, 0.9326], ["O", 0.9278, 0.315, 0.7585], ["Si", 0.8498, 0.346, 0.6303], ["O", 0.481, 0.4191, 0.8961], ["O", 0.8056, 0.6507, 0.6172], ["O", 0.7454, 0.0362, 0.9207], ["O", 0.3114, 0.6602, 0.7069], ["O", 0.8287, 0.1733, 0.9682], ["O", 0.9277, 0.7233, 0.871], ["O", 0.3842, 0.9641, 0.7651], ["O", 0.4909, 0.985, 0.6179], ["O", 0.1695, 0.116, 0.7068], ["O", 0.9978, 0.3169, 0.9234], ["O", 0.1244, 0.2292, 0.7518], ["Ti", 0.9675, 0.0704, 0.8403], ["Si", 0.9007, 0.3288, 0.6952], ["Si", 0.2265, 0.4062, 0.8357], ["O", 0.264, 0.2583, 0.6577], ["O", 0.7986, 0.8261, 0.9236], ["O", 0.294, 0.5065, 0.6641], ["Si", 0.5575, 0.2073, 0.8321], ["O", 0.5551, 0.2553, 0.8645], ["Si", 0.2539, 0.4886, 0.6985], ["O", 0.3608, 0.1766, 0.9647], ["O", 0.9854, 0.4862, 0.6153], ["O", 0.6393, 0.1803, 0.7488], ["O", 0.8937, 0.0096, 0.7267], ["O", 0.9968, 0.9182, 0.8299], ["O", 0.418, 0.8682, 0.6697], ["O", 0.4665, 0.4863, 0.621], ["Si", 0.3829, 0.8346, 0.7049], ["Si", 0.8481, 0.0302, 0.695], ["O", 0.1784, 0.3476, 0.6157], ["O", 0.2239, 0.5034, 0.7583], ["Si", 0.1468, 0.4535, 0.9475], ["O", 0.9737, 0.9853, 0.9665], ["O", 0.9805, 0.512, 0.8663], ["O", 0.1607, 0.8041, 0.9648], ["O", 0.1025, 0.9057, 0.753], ["Si", 0.1405, 0.116, 0.6743], ["O", 0.8834, 0.3732, 0.6631], ["Si", 0.7738, 0.4612, 0.802], ["O", 0.7492, 0.4661, 0.8968], ["Ti", 0.9199, 0.8753, 0.7455], ["O", 0.9771, 0.086, 0.671], ["N", 0.3414, 0.6861, 0.6195], ["O", 0.114, 0.2388, 0.8269], ["O", 0.3085, 0.1287, 0.6154], ["N", 0.0173, 0.5024, 0.9631], ["O", 0.54, 0.0462, 0.8307], ["Si", 0.4779, 0.4021, 0.8037], ["O", 0.1627, 0.5143, 0.8284], ["O", 0.5061, 0.0385, 0.964], ["O", 0.8211, 0.3893, 0.7158], ["O", 0.7153, 0.3056, 0.8174], ["O", 0.0234, 0.9914, 0.6156], ["Si", 0.6477, 0.8203, 0.7876], ["O", 0.6709, 0.866, 0.9666], ["Si", 0.1643, 0.9855, 0.6278], ["Si", 0.2727, 0.9822, 0.7439], ["O", 0.338, 0.1579, 0.7438], ["O", 0.3816, 0.4545, 0.8212], ["O", 0.1401, 0.3241, 0.968], ["O", 0.1796, 0.9757, 0.8713], ["O", 0.0675, 0.9306, 0.9213], ["O", 0.6591, 0.6195, 0.672], ["O", 0.1436, 0.7597, 0.8387], ["Si", 0.2543, 0.2389, 0.7312], ["O", 0.1553, 0.9821, 0.6613], ["O", 0.2505, 0.4047, 0.8693], ["O", 0.5307, 0.2157, 0.9183], ["O", 0.5034, 0.5374, 0.9635], ["N", 0.6423, 0.9781, 0.7813], ["Si", 0.0217, 0.6549, 0.9504], ["O", 0.4429, 0.408, 0.7704], ["O", 0.1666, 0.8434, 0.6158], ["O", 0.5018, 0.6831, 0.7776], ["O", 0.7768, 0.448, 0.7679], ["O", 0.8394, 0.7431, 0.7168], ["O", 0.8414, 0.1978, 0.6175], ["Si", 0.0606, 0.5825, 0.836], ["Si", 0.086, 0.3587, 0.7456], ["Si", 0.1161, 0.042, 0.8947], ["O", 0.524, 0.7393, 0.9225], ["Si", 0.9144, 0.5835, 0.8879], ["O", 0.6509, 0.3223, 0.9661], ["Si", 0.6577, 0.0044, 0.8181], ["Si", 0.5791, 0.3419, 0.8939], ["O", 0.5256, 0.9172, 0.7253], ["Si", 0.3088, 0.3733, 0.8983], ["Si", 0.409, 0.8367, 0.6366]]}, "definitions": "The barrier for holes is the channel's valence edge less the insulator's, and that for electrons is the insulator's conduction edge less the channel's. By our own rule, the glass's valence edge passes over one filled level for every 20 anions, which in oxides usually puts it 0.2 to 0.7 eV under the highest, and with nitrogen can put it further. Its conduction edge passes over up to as many empty levels that are spread over fewer than ten atoms.", "notes_on_the_results": {"known_limit": "Against 12 measured cases on GaN and SiC, ten of this method's conduction edges were within about 0.8 eV, as often high as low. MgO's was about 3 eV too low, and that of an oxide of Al and Ti 1.5 eV too high. So a change in the barrier for electrons between insulators was no better than predicting none. "}, "run_times": ["r²SCAN and HSE06 on the channel's crystal (8 atoms): 8 s on 16 vCPUs (Intel Xeon).", "melt, quench and vibrations of the glass with PET-MAD, 6 runs (116 atoms): 2,760 to 3,113 s each on 4 vCPUs (AMD EPYC).", "r²SCAN relaxation of the glass in the DFT code, 6 runs (116 atoms): 142 to 260 s each on 16 vCPUs (AMD EPYC).", "levels of the glass in the DFT code, once with HSE06 and twice with dielectric-dependent PBE0, 6 runs (116 atoms): 180 to 379 s each on 16 vCPUs (AMD EPYC, Intel Xeon).", "melt and quench of the insulator on the channel with PET-MAD, 10 runs (290 atoms): 681 to 2,404 s each on 16 vCPUs (AMD EPYC, Intel Xeon).", "r²SCAN relaxation of the stack in the DFT code, 10 runs (386 atoms): 150 to 489 s each on 16 vCPUs (AMD EPYC, Intel Xeon)."]}